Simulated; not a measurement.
{"formula": "Li2BaMnV2O8", "space_group": "P-3", "property": "band gap and magnetic moments under pressure", "method": {"name": "r²SCAN+U (U = 1.7 eV on Mn and 1 eV on V), from cells of slightly less and more volume with the shape and atoms relaxed, at 0 K", "program": "dft", "known_error": "In our tests of r²SCAN on nine mostly stiff crystals without moments, the gap's dE/d ln V was on average 1.0 eV from the measured one and its dE/dP 7 meV per GPa, though a soft crystal's error per GPa can be many times that, and those tests say nothing of a magnet's slopes."}, "notes": ["The remaining notes are on the crystal's structure and ground state.", "In our tests on oxides of divalent Mn or Ni, the gap in r²SCAN with a U was mostly too narrow, by up to 1.8 eV.", "r²SCAN+U can choose the wrong magnetic order, or give one to a crystal that really has none."], "caution": "The crystal's structure or ground state is in some doubt; see the notes after the results.", "values": {"gap_slope_with_pressure_meV_per_GPa": -63.8, "gap_slope_with_log_volume_eV": 5.34, "least_direct_gap_slope_with_log_volume_eV": 5.38, "log_moment_slope_with_log_volume": 0.06, "hydrostatic_bulk_modulus_GPa": 83.7}, "structure": {"cell": {"a": 5.264, "c": 7.277}, "sites": [["Li", "2d", "1/3", "2/3", 0.261], ["Ba", "1a", 0, 0, 0], ["Mn", "1b", 0, 0, 0.5], ["V", "2d", "1/3", "2/3", 0.7528], ["O", "2d", "1/3", "2/3", 0.9855], ["O", "6g", 0.0353, 0.3397, 0.6847]], "relaxed_in": "r²SCAN+U (U = 1.7 eV on Mn and 1 eV on V)", "starting_structure": "a measured one from the Crystallography Open Database"}, "ground_state": {"method": "r²SCAN+U", "program": "dft", "energy_above_hull_meV_per_atom": 0, "band_gap_eV": 2.71, "magnetic_order": "antiferromagnetic", "kind_of_order_is_decided_in_this_method": false}, "notes_on_the_results": {"notes": ["With 2% less and more volume (steps of 0.02 in ln V), and the shape and atoms relaxed, in the same magnetic order, the pressure changes by +1.75 and −1.60 GPa, which is a bulk modulus of 83.7 GPa. Each 1% of volume changes a by 0.31% and c by 0.38%.", "The r²SCAN+U gap changes by −108 meV when squeezed and by +106 meV when stretched, so dE/d ln V is 5.34 eV and dE/dP is −63.8 meV per GPa.", "The least direct gap changes by −108 meV when squeezed and by +107 meV when stretched, so its dE/d ln V is 5.38 eV and its dE/dP is −64.3 meV per GPa.", "The integral of the spin density's size, which is 0.35 μB per atom, changes by −0.11% when squeezed and by +0.11% when stretched, so d ln m/d ln V is 0.06.", "The remaining notes are on the crystal's structure and ground state.", "The magnetic order is undecided, since the lowest states are too close to rank with confidence.", "The gap depends on the order: in r²SCAN+U and on the same k-points, another state, with a net moment of 5.0 μB per formula unit, has a gap that is 0.14 eV narrower."]}, "run_times": {"this_property": ["r²SCAN+U relaxation in a fixed cell, 9 runs (28 atoms, 120 k-points, spin-polarised): from 44 s (1 step) to 1.8 min (5 steps) on 16 vCPUs, summing to 11 min.", "r²SCAN+U single point with band energies, 3 runs (28 atoms, 120 k-points, spin-polarised): from 40 s (bands at 85 k-points) to 47 s (bands at 37 k-points) on 16 vCPUs (AMD EPYC), summing to 2.2 min.", "Together these used 3.6 vCPU-hours."]}}